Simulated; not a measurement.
{"formula": "Li2PbMnI6", "space_group": "R3", "property": "band gap", "method": {"name": "HSE06, without phonons or spin–orbit coupling, but for the values that name the coupling", "program": "dft", "known_error": "In our tests on 44 magnetic insulators of 3d metals, HSE06 missed the measured gap, mostly an edge of absorption, by 0.7 eV on average, and was usually too wide."}, "notes": ["Whether the gap is direct is judged in the zone of the magnetic cell, which is twice as large as the crystal's primitive cell and folds its bands.", "Excitations within a partly filled d shell can absorb light far below this gap.", "That is with the moments along c, and is only an estimate, since a magnet's band edges may be other states in the two methods.", "The remaining notes are on the crystal's structure and ground state.", "r²SCAN+U+rVV10 can choose the wrong magnetic order, or give one to a crystal that really has none."], "caution": "The crystal's structure or ground state is in some doubt; see the notes after the results.", "values": {"band_gap_eV": 3.5, "gap_type": "indirect, but nearly direct", "least_direct_gap_eV": 3.53, "band_gap_with_spin_orbit_eV": 2.84, "sizes_of_the_largest_moments_within_atomic_spheres_μB": {"Mn": 4.62}}, "structure": {"cell": {"a": 7.498, "c": 20.778}, "sites": [["Li", "3a", 0, 0, 0], ["Li", "3a", 0, 0, 0.4941], ["Pb", "3a", 0, 0, 0.1843], ["Mn", "3a", 0, 0, 0.6804], ["I", "9b", -0.0015, 0.3326, 0.7511], ["I", "9b", 0.013, 0.6375, 0.2583]], "relaxed_in": "r²SCAN+U+rVV10 (U = 1.7 eV on Mn)", "starting_structure": "a calculated one from the Alexandria database"}, "ground_state": {"method": "r²SCAN+U+rVV10", "program": "dft", "energy_above_hull_meV_per_atom": 37, "band_gap_eV": 3.05, "band_gap_with_spin_orbit_eV": 2.39, "magnetic_order": "antiferromagnetic"}, "notes_on_the_results": {"notes": ["The gap with spin–orbit coupling is HSE06's, less the 0.66 eV that the coupling takes from the gap in r²SCAN+U+rVV10 on this structure.", "The remaining notes are on the crystal's structure and ground state.", "The spins lie 7.5 Å or more apart and hardly couple, so they would be paramagnetic at all but the lowest temperatures.", "The ground state's band edges weren't searched for again with spin–orbit coupling, so its gap with that may be too wide."]}, "run_times": {"this_property": ["HSE06 single point with band energies (20 atoms, 12 k-points, bands at 12 k-points, spin-polarised): 4.1 min on 32 vCPUs (Intel Xeon).", "PBEsol+U single point (20 atoms, 4 k-points, spin-polarised): 29 s on 4 vCPUs (Intel Xeon).", "HSE06 single point (20 atoms, 12 k-points, spin-polarised): 50 s on 32 vCPUs (Intel Xeon).", "Together these used 2.6 vCPU-hours."]}}